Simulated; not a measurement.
{"formula": "Bi3Sb", "space_group": "R3m", "property": "orbital make-up of the electronic states", "method": {"name": "r²SCAN+rVV10, with Löwdin's projections of the states", "program": "our DFT code", "known_error": "In our tests on 61 crystals, our DFT code and VASP agreed within 0.05 eV on a centre and 1 point on a share nine times in ten, but another choice of orbitals often changes a share by 10 to 60% of itself, and typically moves a centre by 0.1 eV, or by 0.3 for an early metal's d and 0.7 for a metal's p."}, "notes": ["Our DFT code projects the states on free atoms' orbitals, made orthogonal by Löwdin's method, and our own script averages over energy, so counts and shares are approximate.", "A shell's centre is the mean energy of the middle 80% of its filled states, over all its element's atoms, and its marks are the means around their 10% and 90% points. Its count includes its share of the bonds, so a formally empty shell has one too.", "Energies are from the Fermi level, and states are counted down to −17 eV. A shell may have gaps between its marks, so its centre is a mean and needn't be a level. Weight in a distant band can pull a mark far out, and the centre too.", "Densities of states are of both spins, and are converged to about 5%, except beside narrow peaks and in dips. Those at the Fermi level are averaged over about 0.1 eV, so beside a steep edge they take in its tail.", "The rest of the states lies in shells that aren't named, such as most elements' outer s, or in no orbital, as between the atoms.", "These states are calculated without spin–orbit coupling, which would split Bi 6p and Sb 5p."], "caution": "The crystal's structure or ground state is in some doubt; see the notes after the results.", "values": {"filled_shells": {"Bi 6s": {"electrons_per_atom": 1.9, "centre_eV": -10.93, "lower_mark_eV": -12.7, "upper_mark_eV": -6.3}, "Bi 6p": {"electrons_per_atom": 3.1, "centre_eV": -2.74, "lower_mark_eV": -7.3, "upper_mark_eV": -1.0}, "Sb 5s": {"electrons_per_atom": 1.8, "centre_eV": -9.13, "lower_mark_eV": -12.0, "upper_mark_eV": -4.8}, "Sb 5p": {"electrons_per_atom": 3.3, "centre_eV": -2.78, "lower_mark_eV": -7.1, "upper_mark_eV": -0.9}}, "states_at_the_fermi_level_per_eV_per_atom": 0.061, "mean_states_per_eV_per_atom_in_ranges_from_the_fermi_level": {"−1.5 to 0 eV": 0.48, "−0.3 to 0 eV": 0.15, "0 to 0.3 eV": 0.035, "0 to 1.5 eV": 0.48}, "shares_at_the_fermi_level_percent": {"Bi 6p": 59, "Sb 5p": 25, "Bi 6s": 10, "Sb 5s": 4, "the rest": 2}, "states_at_the_fermi_level_per_eV_per_atom_of_its_element": {"Bi 6s": 0.008, "Bi 6p": 0.048, "Sb 5s": 0.009, "Sb 5p": 0.06}}, "structure": {"cell": {"a": 4.476, "c": 23.738}, "sites": [["Bi", "3a", 0, 0, 0], ["Bi", "3a", 0, 0, 0.2307], ["Bi", "3a", 0, 0, 0.4951], ["Sb", "3a", 0, 0, 0.7316]], "relaxed_in": "r²SCAN+rVV10", "starting_structure": "a calculated one from the Materials Project"}, "ground_state": {"method": "r²SCAN+rVV10", "program": "our DFT code", "energy_above_hull_meV_per_atom": 9, "magnetic_order": "none"}, "notes_on_the_results": {"notes": ["Within 1.5 eV of the Fermi level the density of states, per eV and atom and averaged over about 0.1 eV, is highest (0.80) at the lower end of that range. Within 1.5 eV of the Fermi level it is lowest (0.021) at +0.05 eV.", "The remaining notes are on the crystal's structure and ground state.", "The ground state's bands, in r²SCAN+rVV10, touch or overlap only slightly, and that functional can close a real gap."]}, "run_times": {"this_property": ["Our DFT code, r²SCAN+rVV10 single point with density of states (4 atoms, 8×8×8 k-mesh, 17×17×17 k-mesh for the density of states): 31 s on 16 vCPUs (AMD EPYC)."]}}